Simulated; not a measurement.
{"formula": "CaGa6Al2", "space_group": "Immm", "property": "plasma frequency and Fermi velocity", "method": {"name": "r²SCAN", "program": "The DFT code and BoltzTraP2 26.3.1", "known_error": "In our tests on 28 metals, its plasma frequencies missed the measured ones by 13% in the median and were mostly too high, most of all in the magnets Fe and FeSn, at 1.7 and 2.6 times the measured."}, "notes": ["BoltzTraP2 interpolated the bands from 1319 irreducible k-points. The sums over the Fermi surface are at 300 K, without spin–orbit coupling. The plasma frequency is Drude's, unscreened. All electrons are taken to have one mean free path λ, which isn't calculated. Correlations that make electrons heavier are left out."], "structure": {"cell": {"a": 4.025, "b": 7.224, "c": 12.076}, "sites": [["Ca", "2a", 0, 0, 0], ["Ga", "4h", 0, 0.1794, 0.5], ["Ga", "8l", 0, 0.3161, 0.3037], ["Al", "4j", 0.5, 0, 0.3866]], "relaxed_in": "r²SCAN", "starting_structure": "a calculated one from the Alexandria database"}, "values": {"plasma_frequency_eV": 5.43, "rms_fermi_velocity_1e5_m_per_s": 8.66, "resistivity_times_mean_free_path_1e-16_ohm_m2": 15.4, "lowest_plasma_frequency_eV": 4.59, "highest_plasma_frequency_eV": 6.11, "resistivity_times_mean_free_path_along_best_axis_1e-16_ohm_m2": 12.7, "resistivity_times_mean_free_path_along_worst_axis_1e-16_ohm_m2": 21.3}, "ground_state": {"method": "r²SCAN", "program": "dft", "energy_above_hull_meV_per_atom": 105, "magnetic_order": "none"}, "notes_on_the_results": {"notes": ["The plasma frequency is 6.11 eV along c, 5.47 along a and 4.59 along b, with a root mean square of 5.43. On their own k-mesh, these sums have 0.29 states per eV and atom at the Fermi level.", "The resistivity times λ is 12.7 × 10⁻¹⁶ Ω m² along c, 14.5 along a and 21.3 along b, with a harmonic mean of 15.4."]}, "run_times": {"this_property": ["r²SCAN single point with band energies (9 atoms, 240 k-points, bands at 93 k-points): 31 s on 4 vCPUs (Intel Xeon).", "r²SCAN single point with band energies, 6 runs (9 atoms, 240 k-points): from 10 s (bands at 192 k-points) to 28 s (bands at 320 k-points) on 16 vCPUs, summing to 1.8 min.", "BoltzTraP2, band interpolation and Boltzmann transport, 4 runs (9 atoms, 6 bands): from 11 s (93 irreducible k-points) to 26 s (1,319 irreducible k-points) on 4 vCPUs (AMD EPYC), summing to 63 s.", "Together these used 35 vCPU-minutes."]}}